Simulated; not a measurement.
{"formula": "SnP4", "space_group": "P2_1/c", "property": "band gap", "method": {"name": "HSE06, without phonons or spin–orbit coupling, but for the values that name the coupling", "program": "dft", "known_error": "In our tests HSE06 closed several narrow gaps, of up to 0.3 eV, and an optical one of 0.75 eV. A zero can also be false where the real crystal has a lower symmetry."}, "values": {"band_gap_eV": 0.0, "band_gap_with_spin_orbit_eV": 0.0}, "structure": {"cell": {"a": 5.835, "b": 4.794, "c": 8.042, "beta": 96.37}, "sites": [["Sn", "2a", 0, 0, 0], ["P", "4e", 0.2812, 0.2132, 0.7564], ["P", "4e", 0.4082, 0.6121, 0.0995]], "relaxed_in": "r²SCAN", "starting_structure": "a calculated one from the Alexandria database"}, "ground_state": {"method": "r²SCAN", "program": "dft", "energy_above_hull_meV_per_atom": 105, "band_gap_eV": 0.0, "band_gap_with_spin_orbit_eV": 0.0, "magnetic_order": "none"}, "notes_on_the_results": {"notes": ["The valence and conduction bands overlap, by at least 0.17 eV.", "When HSE06 is made self-consistent with spin–orbit coupling, any gap is still under 0.05 eV."]}, "run_times": {"this_property": ["HSE06 single point with band energies (10 atoms, 80 k-points, bands at 7 k-points): 24 s on 16 vCPUs (AMD EPYC).", "HSE06+SOC single point with band energies (10 atoms, 80 k-points, bands at 3 k-points): 2.4 min on 16 vCPUs (AMD EPYC).", "Together these used 44 vCPU-minutes."]}}